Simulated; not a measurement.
{"formula": "Cu2CoSnS4", "space_group": "I-42m", "property": "the electronic and static permittivities, Born charges and optical vibrations at Γ", "method": {"name": "the dielectric response, starting from the crystal as relaxed in HSE06+D3", "program": "our DFT code", "as_run": ["Our DFT code calculated the response to a field and the vibrations at Γ by perturbation theory in HSE06+D3, for the relaxed crystal, in its magnetic order and averaged over that order's domains. The force constants come from a coarser k-mesh than usual, on which soft polar vibrations come out too soft."], "in_general": "Perturbation theory gives the electronic permittivity and, except in most magnets, the Born charges. Where it can't take the ground state's functional, another stands in. Harmonic vibrations give the ions' part. Against measurements, r²SCAN's electronic permittivity was typically 5% off (HSE06's 2%), at worst 31% high or 66% low, and the top frequency 3%. Across 120 crystals, r²SCAN's static permittivity was typically 4% off below 20, and 21% above. Our DFT code gives the electrons' response and force constants. A repeat uses VASP. Our own scripts take slopes where runs give only forces or Berry phases, impose symmetry and sum rules, find the modes, and apply Gonze and Lee's formulas."}, "notes": ["Our DFT code calculated the response to a field and the vibrations at Γ by perturbation theory in HSE06+D3, for the relaxed crystal, in its magnetic order and averaged over that order's domains. The force constants come from a coarser k-mesh than usual, on which soft polar vibrations come out too soft."], "caution": "Some of these results are doubtful; see the notes after them.", "values": {"electronic_permittivity": null, "static_permittivity": null, "refractive_index": null, "birefringence": null, "lowest_optical_vibration_at_Γ_in_cm⁻¹": null, "highest_vibration_at_Γ_without_the_longitudinal_shift_in_cm⁻¹": null, "highest_vibration_at_Γ_with_the_longitudinal_shift_in_cm⁻¹": null}, "structure": {"cell": {"a": 5.344, "c": 10.703}, "sites": [["Cu", "4d", 0, 0.5, 0.25], ["Co", "2a", 0, 0, 0], ["Sn", "2b", 0, 0, 0.5], ["S", "8i", 0.2414, 0.2414, 0.1304]], "relaxed_in": "HSE06+D3", "starting_structure": "a measured one from the Crystallography Open Database"}, "notes_on_the_results": {"notes": ["This tool's values are printed only as calculated, and are too unsure to count as results. The response to a field didn't converge with the k-points of our usual mesh, and a run on a finer one gave no result.", "Electronic permittivity ε∞, with the ions held: 6.90 in the plane of a and b and 7.09 along c, with a mean of 6.96. Well below the gap and above the vibrations, the mean gives a refractive index of 2.639, and the birefringence is 0.035, with the higher index for a field along c.", "Born charges in e, as means over directions: Cu +0.66, Co +1.60 (principal values +1.22, +1.79 and +1.79), Sn +3.21, S −1.53 (principal values −2.17, −1.37 and −1.05).", "Static permittivity, with the ions free and the cell held: 8.92 in the plane of a and b and 8.39 along c, with a mean of 8.74. Of the 1.78 that the ions add to the mean, 0.48 comes from the vibration at 268 cm⁻¹ (kinetic energy 74% S and 23% Cu), 0.37 from that at 362 cm⁻¹ (82% S and 17% Sn) and 0.28 from that at 337 cm⁻¹ (59% S and 30% Co). The lowest vibration that adds 0.1 or more is at 79 cm⁻¹ (47% Cu, 24% Sn, 18% S and 11% Co), and adds 0.16. The polar vibrations' mean frequency, weighted by what each adds and taken over inverse squares, is 180 cm⁻¹.", "Optical vibrations at Γ, without the longitudinal shift, in cm⁻¹: 79* (×2), 86, 108* (×2), 111*, 166*, 180* (×2), 268* (×2), 290, 314, 322, 324* (×2), 337*, 346, 362* (×2), 375*. Those marked * are infrared-active. The lowest one's kinetic energy is 47% Cu, 24% Sn, 18% S and 11% Co, and the highest one's 84% S and 11% Sn. With the field that a long polar wave brings, the highest frequency in any direction is 381 cm⁻¹, and that vibration's kinetic energy is 78% S and 18% Sn."], "on_the_method": {"caveats": ["This tool's values are printed only as calculated, and are too unsure to count as results.", "D3's coefficients change steeply with this crystal's size, which may have given it a false cell, energy, modulus or magnetic order."]}}, "run_times": {"this_calculation": ["Our DFT code, HSE06+D3 DFPT Γ-point phonons with their ground state (16 atoms, 15 k-points, spin-polarised): 3.6 h on 32 vCPUs (Intel Xeon).", "Our DFT code, HSE06 single point (16 atoms, 30 k-points, spin-polarised): 80 s on 16 vCPUs (Intel Xeon).", "Our DFT code, HSE06 DFPT permittivity and Born charges with their ground state (16 atoms, 30 k-points, spin-polarised): 36 min on 32 vCPUs (AMD EPYC).", "Our DFT code, HSE06 DFPT permittivity and Born charges with their ground state, unfinished (16 atoms, 135 k-points, spin-polarised): 11 h on 32 vCPUs (Intel Xeon).", "Together these used 474 vCPU-hours."]}}